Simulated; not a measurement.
{"formula": "TbPdGe2", "space_group": "Immm", "property": "relaxed structure and formation energy", "method": {"name": "r²SCAN", "program": "our DFT code", "known_error": "On compounds of trivalent lanthanides with 4f in the core in our tests, it missed measured volumes by 1.5% and five formation enthalpies by 0.1 eV per atom on average. Its competing phases and elements may have used any of our builds. Put on one zero, their energies agreed within 0.13 meV per atom in nine of ten, but about one magnetic run in fifty ended in another state."}, "notes": ["A learned potential took the relaxation's first steps, and DFT finished it. No distortion of lower symmetry was looked for, except any that an order of spins or orbitals brings, so the crystal may be unstable against one.", "The hull is built from a list of measured and predicted phases of these elements, in the same method. Most of those were relaxed by a learned potential and then loosely by DFT, which in a few left the potential's cell as it was.", "The states at the Fermi level are averaged over about 0.1 eV.", "A label such as Tb1 counts that element's sites, in the structure's order.", "Tb is calculated as trivalent, with its 4f electrons held in the core, so their moment and levels are left out. Its PAW file is pslibrary's, regenerated with an added f projector that was set by agreement with VASP.", "Holding 4f in the core leaves false steps in formation energy from one lanthanide to the next. The energy above the hull mostly cancels these steps. A frozen 4f shell overstates the lanthanides' contraction."], "caution": "Some of these results are doubtful; see the notes after them.", "structure": {"cell": {"a": 4.31, "b": 8.721, "c": 16.424}, "sites": [["Tb", "4g", 0, 0.2422, 0], ["Tb", "4i", 0, 0, 0.2012], ["Pd", "8l", 0, 0.2488, 0.352], ["Ge", "4i", 0, 0, 0.4263], ["Ge", "4j", 0.5, 0, 0.0737], ["Ge", "8l", 0, 0.3501, 0.1985]], "relaxed_in": "r²SCAN", "before_relaxation": {"source": "a calculated one from the Materials Project", "space_group": "Immm", "cell": {"a": 4.315, "b": 8.725, "c": 16.417}, "sites": [["Tb", "4g", 0, 0.2413, 0], ["Tb", "4i", 0, 0, 0.2011], ["Pd", "8l", 0, 0.2486, 0.3519], ["Ge", "4i", 0, 0, 0.4264], ["Ge", "4j", 0.5, 0, 0.0738], ["Ge", "8l", 0, 0.3504, 0.1986]]}}, "values": {"formation_energy_eV_per_atom": -0.815, "energy_above_hull_meV_per_atom": 3, "band_gap_eV": 0.0, "states_at_fermi_level_per_eV_per_atom": 0.33, "unenhanced_sommerfeld_coefficient_mJ_per_K2_per_mol_of_atoms": 0.77, "density_g_per_cm3": 8.83, "volume_Å3_per_atom": 19.29, "magnetic_order_without_4f_moments": "none", "dimensions_of_bonding": 3, "is_polar": false, "nearest_neighbours_Å": {"Ge–Ge": 2.42, "Pd–Ge": 2.47, "Tb–Ge": 3.0, "Tb–Pd": 3.19}, "neighbours": {"Tb1": "4 Pd at 3.25 Å and 10 Ge (4 at 3.25, 4 at 3.34 and 2 at 3.39 Å)", "Tb2": "8 Ge (2 at 3.00, 4 at 3.01 and 2 at 3.05 Å) and 6 Pd (4 at 3.19 and 2 at 3.29 Å)", "Pd": "5 Ge at 2.47 to 2.67 Å and 5 Tb (2 at 3.19, 2 at 3.25 and 1 at 3.29 Å)", "Ge1": "1 Ge at 2.42 Å, 2 Pd at 2.49 Å and 4 Tb at 3.34 Å [4 more Ge at 3.25 Å]", "Ge2": "1 Ge at 2.42 Å, 2 Pd at 2.51 Å and 6 Tb (2 at 3.00 and 4 at 3.25 Å)", "Ge3": "3 Pd (2 at 2.47 and 1 at 2.67 Å), 1 Ge at 2.61 Å and 4 Tb (2 at 3.01, 1 at 3.05 and 1 at 3.39 Å) [4 more Ge at 3.25 Å]"}, "shortest_distances_of_other_pairs_Å": {"Tb–Tb": 3.92, "Pd–Pd": 3.98}, "lowest_mixture_of_other_formulas": [{"formula": "Tb2Pd2Ge3", "space_group": "Cmcm", "share_of_atoms": 0.5, "formation_energy_eV_per_atom": -0.929, "structure_is_from": "Alexandria"}, {"formula": "Tb2PdGe6", "space_group": "Cmce", "share_of_atoms": 0.321, "formation_energy_eV_per_atom": -0.627, "structure_is_by_analogy": true}, {"formula": "TbPd2Ge2", "space_group": "I4/mmm", "share_of_atoms": 0.179, "formation_energy_eV_per_atom": -0.849, "structure_is_from": "the Materials Project"}], "energy_above_that_mixture_meV_per_atom": 3}, "notes_on_the_results": {"notes": ["The formation energy is relative to hcp Tb (taken without spin, though weak 5d moments would lower that metal by about 20 meV per atom in r²SCAN with 4f frozen), fcc Pd (ferromagnetic in r²SCAN, unlike the real metal; the moments lower that metal by about 10 meV per Pd atom) and diamond Ge.", "Learned potentials relaxed some other structures of this formula and put them higher, and DFT didn't calculate them, so one may still be lower. The nearest is in space group Cmcm, and is estimated to lie about 40 meV per atom higher.", "The relaxed crystal is itself among the listed phases, one from the Materials Project, and the Materials Project or the COD lists a sample in its space group.", "No lower state came from starting with parallel or opposed spins."]}, "run_times": {"relaxation_and_ground_state": ["The learned potential PET-OMat, first guess at the structure, which DFT may not use (16 atoms): 10 s on 4 vCPUs (AMD EPYC).", "Our DFT code, r²SCAN single point, 3 runs (16 atoms): from 19 s (135 k-points, light settings) to 23 s (40 k-points, spin-polarised) on 4 vCPUs (AMD EPYC), summing to 61 s.", "Our DFT code, r²SCAN single point, 9 runs: from 11 s (16 atoms, 135 k-points, spin-polarised, light settings) to 32 s (32 atoms, 64 k-points, spin-polarised, light settings) on 16 vCPUs (AMD EPYC), summing to 2.9 min.", "Our DFT code, r²SCAN relaxation, 2 runs (16 atoms): 19 s (135 k-points, 6 steps) and 20 s (288 k-points, 4 steps) on 16 vCPUs (AMD EPYC).", "Our DFT code, r²SCAN single point with band energies (16 atoms, 135 k-points, bands at 123 k-points): 21 s on 16 vCPUs (AMD EPYC).", "Together these used 68 vCPU-minutes."]}}